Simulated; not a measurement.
{"material": "amorphous Sb₅₀Te₅₀", "family": "infrared chalcogenide glasses", "design": {"base": "Te", "second": "Sb", "second_percent": 50, "third": null, "third_percent": 0, "fourth": null, "fourth_percent": 0}, "nominal_atomic_percent": {"Sb": 50.0, "Te": 50.0}, "method": "One cell of this glass, which learned potentials quenched from the melt and DFT then relaxed. One cell's values scatter about the glass's. The melts were cooled under a load, which was chosen to bring six trial glasses near their measured densities. So fast a quench leaves more disorder than a real glass has, and the composition may really crystallise or unmix. VASP then calculated the cells in r²SCAN+rVV10 at one k-point, without spin. A cell counts as relaxed if no force is over 0.15 eV/Å. A learned potential proposes how the ions follow a strain or a field, and directions in which it slides are pinned. That can leave one cell's modulus a fifth too high. The moduli are Voigt's averages, an upper bound. Neighbours are counted within 0.4 Å of the sum of their covalent radii but not across four-membered rings, and their means are over the atoms. The mean bond length averages each kind of bond's median. The formation energy is from the elements' crystals and molecules, whose runs had their own cutoff and k-meshes, with no correction. The electrons' responses are plain r²SCAN's. The spectrum is of independent electrons on a finer mesh, with the empty bands raised by HSE06's shift. Tauc's line is fitted where α is 100,000 to 400,000 per cm. The index is at 1550 nm, from that spectrum alone. The index leaves out the defects' absorption, below the Tauc gap or under 0.25 eV in r²SCAN. A nearly gapless cell's index can be a fifth from the others'.", "check_against_measurements": {"summary": "Against measurements on chalcogenide films and glasses, this method's mean error, and its root-mean-square error in a change, were: density 3% low and 4% (32 cases, and 1 with no value); Young's modulus 14% low and 20% (32 cases); index 7% high and 11% (18 cases); dielectric constant κ 4% high and 24% (8 cases, and 2 with no value); Tauc gap 22% low and 29% (27 cases). Over amorphous materials of all sorts, they were 1% high and 2% for 50 bond lengths, and 1% high and 13% for 53 coordination numbers. Between like materials the Tauc gap did no better than predicting no change. There were too few cases to judge dielectric constant κ. No formation energy or thermal conductivity was compared.", "properties": {"density": {"bar": "met", "least_change_taken_as_resolved": "10%"}, "Young's modulus": {"bar": "missed, with an error in a change of 20%, against a bar of 13% and 44% for predicting no change", "least_change_taken_as_resolved": "22%"}, "refractive index": {"bar": "missed, with an error in a change of 11%, against a bar of 3.5% and 22% for predicting no change", "least_change_taken_as_resolved": "13%"}, "mean bond length": {"bar": "missed, with an error in a change of 2.7% among films, against a bar of 2% and 22% for predicting no change", "least_change_taken_as_resolved": "4%"}, "mean coordination number": {"bar": "missed, with an error in a change of 13% (15% among films), against a bar of 10% and 69% for predicting no change", "least_change_taken_as_resolved": "17%"}}, "failed": {"Tauc gap, between like materials": "an error in a change of 29%, against a bar of 9% and 24% for predicting no change"}}, "atoms_in_the_cell": {"Sb": 50, "Te": 50}, "density_g_per_cm3": 5.944, "youngs_modulus_gpa": 23.241, "mean_coordination": 2.68, "mean_bond_length_angstrom": 2.905, "formation_energy_ev_per_atom": 0.03, "bulk_modulus_gpa": 18.797, "shear_modulus_gpa": 8.981, "failures": [], "structure_from_the_learned_potential": {"cubic_cell_side_angstrom": 14.915, "positions_angstrom": {"Sb": [[8.002, 11.958, 3.635], [7.208, 7.263, 13.989], [8.062, 8.751, 4.468], [12.541, 12.144, 7.228], [2.197, 4.328, 13.088], [10.277, 3.22, 2.123], [11.101, 6.65, 14.739], [9.664, 13.56, 0.324], [14.167, 3.325, 0.739], [5.829, 2.277, 12.156], [2.308, 9.343, 3.675], [8.614, 3.242, 10.729], [2.171, 12.933, 1.317], [5.313, 2.759, 1.296], [8.469, 14.68, 2.715], [13.455, 5.553, 6.952], [4.685, 6.293, 2.394], [1.144, 5.511, 0.588], [6.777, 8.272, 1.769], [10.667, 6.033, 5.97], [9.029, 14.177, 9.08], [13.438, 9.233, 7.057], [1.571, 13.288, 9.038], [6.948, 9.565, 9.342], [4.554, 1.037, 9.911], [7.396, 14.881, 13.27], [0.809, 5.43, 5.127], [13.486, 13.663, 13.819], [5.387, 10.74, 0.928], [6.559, 4.433, 3.661], [5.681, 4.744, 8.053], [0.048, 9.475, 0.594], [12.951, 4.745, 11.528], [12.981, 0.218, 2.767], [10.501, 6.418, 10.195], [13.069, 0.461, 9.993], [4.541, 6.631, 11.203], [5.691, 1.103, 5.632], [8.613, 10.509, 7.159], [1.916, 7.351, 7.367], [12.917, 2.824, 6.193], [1.472, 0.886, 5.974], [8.001, 10.857, 11.786], [10.694, 14.677, 4.526], [12.231, 10.04, 12.837], [5.303, 0.247, 2.807], [12.346, 12.647, 1.409], [3.636, 12.35, 12.466], [0.443, 6.634, 9.78], [5.084, 11.591, 8.465]], "Te": [[12.376, 5.236, 2.018], [1.997, 7.612, 11.995], [7.477, 13.078, 6.452], [14.644, 2.713, 12.676], [14.899, 11.441, 2.683], [9.762, 8.647, 12.299], [13.814, 8.989, 9.846], [10.507, 8.145, 7.937], [7.631, 6.106, 10.319], [3.738, 14.2, 6.653], [7.546, 6.217, 5.781], [10.804, 8.192, 4.062], [11.183, 11.82, 4.545], [4.566, 7.706, 8.358], [2.716, 10.807, 9.976], [9.903, 0.635, 11.548], [10.36, 11.534, 9.248], [14.636, 13.675, 5.41], [8.409, 10.95, 0.751], [10.885, 12.483, 12.495], [5.875, 13.341, 10.602], [0.654, 0.151, 0.259], [14.882, 7.641, 3.569], [5.623, 9.355, 12.693], [10.74, 3.86, 8.811], [4.161, 3.523, 5.799], [3.584, 1.829, 13.938], [1.349, 10.039, 6.68], [11.87, 9.644, 0.719], [5.005, 13.744, 14.767], [10.641, 4.187, 13.099], [7.088, 2.024, 8.55], [4.271, 7.626, 4.824], [5.078, 11.722, 3.573], [8.5, 5.445, 1.724], [7.863, 2.27, 14.878], [3.506, 4.185, 9.874], [11.343, 0.279, 7.723], [14.564, 2.973, 3.862], [11.765, 0.993, 0.198], [2.476, 0.303, 3.012], [13.615, 6.861, 13.345], [2.985, 8.812, 0.847], [5.057, 5.418, 13.98], [0.444, 11.282, 13.346], [0.401, 1.678, 8.66], [2.146, 14.628, 11.509], [2.659, 4.038, 2.478], [13.887, 12.606, 9.99], [10.231, 3.053, 4.979]]}}, "structure_relaxed_by_dft": {"cubic_cell_side_angstrom": 15.159, "positions_angstrom": {"Sb": [[8.11, 12.161, 3.591], [7.082, 7.226, 14.23], [8.095, 8.886, 4.697], [12.853, 12.438, 7.41], [2.269, 4.41, 13.081], [10.584, 3.553, 2.181], [11.458, 6.672, 15.019], [9.893, 14.093, 0.456], [14.792, 3.575, 0.812], [5.834, 2.209, 12.334], [2.419, 9.707, 3.718], [8.746, 3.145, 10.936], [2.121, 13.236, 1.392], [5.402, 2.786, 1.409], [8.634, 14.953, 2.956], [13.78, 5.908, 6.89], [4.728, 6.58, 2.469], [1.264, 5.87, 0.214], [6.883, 8.405, 1.73], [10.622, 6.135, 6.224], [9.399, 14.311, 9.33], [13.705, 9.531, 7.223], [1.605, 13.366, 9.191], [7.124, 9.568, 9.146], [4.59, 1.138, 9.941], [7.377, 0.014, 13.61], [0.925, 5.528, 5.105], [13.561, 13.77, 14.192], [5.595, 11.244, 0.695], [6.64, 4.601, 3.494], [5.845, 4.623, 8.172], [0.015, 9.715, 0.651], [13.16, 4.595, 11.839], [13.213, 0.055, 3.085], [10.515, 6.432, 10.558], [13.332, 0.59, 10.213], [4.518, 6.773, 11.251], [5.905, 1.008, 5.661], [9.091, 10.581, 7.277], [1.893, 7.468, 7.37], [13.255, 3.043, 6.707], [1.563, 0.789, 5.976], [7.942, 10.719, 11.672], [10.846, 14.874, 4.792], [12.178, 10.069, 13.019], [5.381, 0.197, 2.907], [12.383, 12.861, 1.56], [3.965, 12.525, 12.25], [0.145, 6.537, 9.514], [5.478, 11.844, 8.402]], "Te": [[12.779, 5.432, 2.145], [1.94, 7.454, 11.984], [7.6, 13.058, 6.734], [14.912, 2.645, 12.939], [15.111, 11.667, 2.728], [9.646, 8.644, 12.678], [14.146, 9.078, 9.971], [10.748, 8.172, 8.275], [7.716, 6.022, 10.648], [3.909, 14.45, 6.778], [7.658, 6.439, 5.988], [10.846, 8.208, 4.266], [11.287, 11.979, 5.001], [4.476, 7.575, 8.453], [2.733, 10.961, 10.18], [10.046, 0.498, 11.807], [10.672, 11.684, 9.519], [14.964, 13.765, 5.568], [8.598, 11.512, 0.772], [10.899, 12.536, 12.938], [6.165, 13.559, 10.626], [0.612, 0.061, 0.155], [0.137, 7.883, 3.641], [5.5, 9.461, 12.649], [10.742, 3.917, 9.036], [4.592, 3.557, 5.594], [3.596, 1.859, 14.055], [1.315, 10.237, 6.894], [12.078, 9.493, 0.665], [4.923, 14.05, 14.989], [10.825, 4.074, 13.33], [7.24, 2.011, 8.656], [4.461, 8.027, 4.871], [5.234, 11.913, 3.437], [8.574, 6.055, 1.461], [7.899, 2.329, 0.122], [3.542, 3.974, 9.748], [11.608, 0.33, 7.956], [14.74, 2.991, 4.336], [11.995, 1.456, 0.851], [2.528, 0.408, 3.067], [13.815, 6.905, 13.413], [3.095, 9.405, 0.906], [5.005, 5.319, 14.279], [0.026, 11.505, 13.56], [0.271, 1.815, 8.678], [2.347, 14.841, 11.55], [2.255, 4.047, 2.161], [14.175, 12.97, 10.308], [10.573, 3.0, 4.917]]}}, "run_times": ["melt and quench on a learned NEP in LAMMPS, and an anneal on PET-MAD-S 1.6, 6 runs (100 atoms): 1,160 to 1,489 s each on 4 vCPUs (AMD EPYC).", "r²SCAN+rVV10 relaxation in VASP, 5 runs (100 atoms): 1,075 to 2,016 s each on 16 vCPUs (AMD EPYC, Intel Xeon).", "a step, with no result, 3 runs: 138 to 17,177 s each on 16 vCPUs (AMD EPYC, Intel Xeon).", "r²SCAN+rVV10 elastic constants in VASP, 5 runs (100 atoms): 1,208 to 2,444 s each on 16 vCPUs (AMD EPYC, Intel Xeon).", "HSE06 levels in VASP, 3 runs (100 atoms): 162 to 246 s each on 16 vCPUs (AMD EPYC, Intel Xeon).", "r²SCAN optical spectrum in VASP, 3 runs (100 atoms): 388 to 1,022 s each on 16 vCPUs (AMD EPYC, Intel Xeon)."]}